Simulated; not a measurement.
{"formula": "TeO2", "space_group": "P4_12_12", "property": "point defect", "of": {"defect": "Ho on Te's site"}, "method": {"name": "r²SCAN supercell at one k-point, searched from several starting structures in PBEsol, relaxed in VASP, given its energies by single points in our DFT code, corrected for its size, and set against HSE06's band edges, with VASP's changes of energy in a larger supercell of 96 atoms, with the 4f electrons of Ho held in the core, as many as Ho³⁺ has", "program": "VASP 6.6.1 for the supercells' structures, with our DFT code for their energies, our DFT code for the band edges and the permittivity, and pydefect 0.10.1 for the correction", "known_error": "This sort of defect wasn't checked systematically, but donors' levels deeper than 0.1 eV were 0.4 eV from measured ones on average, and anion vacancies' 0.6 eV; any level at which the 4f shell of Ho gains or loses an electron is missing, and so is any charge that needs one; formation energies were 0.5 eV off for Schottky and Frenkel pairs, nearly all in halides, and a like calculation of neutral oxygen vacancies was 0.8 eV off; those tests had no larger supercell. All those tests but the oxygen vacancies' had VASP's energies for the supercells, and not our DFT code's. The cells weren't relaxed again in our DFT code, which would usually change the energies only slightly."}, "notes": ["Charges from +3 to −1 were calculated, in a supercell of 48 atoms whose images lie 9.7 Å apart. There, at one mean-value k-point, away from Γ, VASP relaxed 20 defect structures with PBEsol, and then, with r²SCAN, the best at each charge that the defect held. A relaxation stops, often at its first step in the second functional, once it is predicted to gain under 4 meV more in the first or 8 meV in the second, and that gain is counted. One that runs out of steps may have up to 50 meV left. The size correction (after Kumagai and Oba) uses a static permittivity of 20 to 24 by axis.", "The 4f electrons of Ho are held in the core, so any band edge, level or trapping that they would bring is left out.", "The remaining notes are on the crystal's structure and ground state.", "The gap in r²SCAN is typically 20 to 30% too narrow, by our tests."], "caution": "Some of these results are doubtful; see the notes after them.", "values": {"host_band_gap_eV": 4.16, "stable_charges": null, "transition_levels": [{"charges": "+2/+1", "above_valence_band_eV": null, "below_conduction_band_eV": null}, {"charges": "+1/-1", "above_valence_band_eV": null, "below_conduction_band_eV": null}], "formation_energy_with_fermi_level_at_valence_band_top_eV": {"+2": 0.2, "+1": null, "-1": 3.04}, "formation_energy_with_fermi_level_in_mid_gap_eV": 0.96, "growth_for_these_energies": {"favours_the_defect": "most", "chemical_potentials_from_elements_at_0_K_eV": {"Ho": -9.16, "Te": -0.97}, "in_equilibrium_with": ["O₂ gas at 1000 K and 1 bar", "solid Ho₂Te₅O₁₃ from the Materials Project"]}, "unpaired_electrons_outside_4f_shells": {"+2": 1, "+1": 0, "-1": 0}}, "structure": {"cell": {"a": 4.845, "c": 7.704}, "sites": [["Te", "4a", 0.0299, 0.0299, 0], ["O", "8b", 0.1388, 0.262, 0.184]], "relaxed_in": "r²SCAN", "starting_structure": "a measured one from the Crystallography Open Database"}, "ground_state": {"method": "r²SCAN", "program": "our DFT code", "energy_above_hull_meV_per_atom": 0, "magnetic_order": "none"}, "notes_on_the_results": {"notes": ["Aligned by the mean electrostatic potential, HSE06's valence-band top lies 0.50 eV below r²SCAN's, and its conduction-band bottom 0.25 eV above r²SCAN's, whose gap is 3.41 eV with the supercell's settings. These values leave out spin–orbit coupling, which narrows the ground state's gap by 0.09 eV. Unless it is said below, a deep level stays put while those edges move, so its depth changes by that edge's shift.", "The formation energies and levels are from single points in our DFT code with r²SCAN, at the same k-point, on the structures that VASP relaxed: the perfect cell's and the defect's at charges of +3, +2, +1, 0 and −1, and also as the trapped hole distorts it. The elements' energies are our DFT code's too, as the chemical potentials are. The structures, the spins, the orbitals that decide which states count, the changes in the larger supercell and the relaxation that follows a capture are VASP's. So are r²SCAN's own gap and band edges above. Our DFT code holds the 4f electrons of Ho in the core too, with an f projector that was set by agreement with VASP.", "With r²SCAN, VASP also relaxed the states that are stable or nearly so in a larger supercell, of 96 atoms whose images lie 12.4 Å apart, and corrected them likewise. That changed their energies by +0.05 eV at +2, +0.05 eV at +1, −0.06 eV at 0, −0.03 eV at 0 with the hole trapped, −0.04 eV at 0 with the hole trapped in another way and −0.05 eV at −1. The results include those changes, while the structures, the relaxation that follows a capture and any other state's energy are the first cell's. Counting from the valence-band top, the first cell alone gave (+2/−1) at 0.98 eV. Not all of that is settled.", "At a charge of −1, it has 6 O at 2.16 to 2.59 Å, where Te had 4 O at 1.88 to 2.13 Å, and lies 0.3 Å off the site. At a charge of +2, with one unpaired electron and 95% of the atoms' spin on two O, it has 8 O at 2.22 to 2.60 Å, where Te had 4 O at 1.88 to 2.13 Å, and lies 0.9 Å off the site, and 2 O atoms have moved 0.8 Å off their sites.", "At a charge of +1 it or the atoms near it can rearrange, but the best such structure that was found misses being stable by 0.61 eV where it comes nearest: it has 6 O at 2.16 to 2.61 Å, where Te had 4 O at 1.88 to 2.13 Å, and lies 0.7 Å off the site, and one O atom has moved 1.1 Å off its site.", "The following capture's numbers are only for information, and aren't settled, since one of its two states is never stable. At a charge of 0 the defect can capture an electron from the conduction-band bottom, which frees 3.36 eV. The atoms then move, by 3.2 amu^½ Å in mass-weighted distance, and give 0.90 eV to phonons, so the emission peaks at 2.45 eV. Of that relaxation, 0.38 eV is the correction for the cell's size, mostly for the ions' polarisation beyond it. The motion and its forces are only those within the cell. By the forces that set off that motion, the phonons' mean energy is 58 meV, and so the Huang–Rhys factor is 16. That makes the band 0.54 eV wide at half its height in the cold, and 0.60 eV at 300 K. The two states' parabolas cross 1.7 eV up, which is the classical barrier to capture without light. Any error in HSE06's gap passes into these energies. This capture is at the level (0/−1), 0.80 eV above the valence-band top and 3.36 eV below the conduction-band bottom. That isn't among the levels above, since the state at a charge of 0 misses being stable by 0.15 eV where it comes nearest. In that state the hole traps itself. 30% of its orbital is on one O, with 21% on one Te and 16% on another O nearby. The first O's bond to Te, of 1.88 Å, hardly changes, and its bond to Ho, of 2.16 Å, lengthens by 0.13 Å. The angle between those two bonds opens from 143° to 153°. Another bond of 2.41 Å, between one O and one Te, shortens by 0.25 Å.", "These further numbers aren't settled. A state at a charge of +3 isn't counted, since this method can't put a further, loosely held hole on the same footing as the trapped first one. If it is counted, then by r²SCAN's own states, at +3, +2, +1, 0 and −1, without the trapped one, (+3/+2) lies 0.47 eV above the valence-band top.", "The closed shell at a charge of +1 came out unstable beside a stable open one, from whose structure it wasn't started. So a lower form or spin of it may have been missed, and its energy and levels aren't settled.", "These numbers aren't settled, and are only for information. The charges that came out stable are +2 and −1. With the Fermi level at the valence-band top, the formation energy came out at 1.76 eV at a charge of +1. Counted from the valence-band top, the runs put the level (+2/−1) at 0.95 eV.", "With the Fermi level at the valence-band top, the formation energy is 2.24 eV at a charge of 0. By these runs that charge is never stable.", "O₂ is taken as no richer than at 1000 K and 1 bar, and all else is at 0 K. With the Fermi level less than 1.12 eV below the conduction-band bottom its energy is below zero, so it would form until it had pushed the Fermi level back.", "Only the nearest neighbours are listed, so longer bonds may be left out. HSE06 often makes so wide a gap too narrow, by a few tenths of an eV or, in the widest, by over 2 eV, so levels may lie further from one edge or both than is given, and one just inside the true gap may be missed. The edges' error also passes into the formation energies of charged states, and of those with a shallow or localised carrier.", "Another form of this crystal is 1 meV per atom lower, so this one may be unstable to a distortion that this supercell can't hold."]}, "run_times": {"this_property": ["Our DFT code, r²SCAN single point, 2 runs: 4 s (12 atoms, 75 k-points) and 30 s (48 atoms, 1 k-point) on 4 vCPUs.", "Our DFT code, r²SCAN single point, 6 runs (48 atoms, 1 k-point): from 3 s (charged cell) to 5 s (spin-polarised, charged cell) on 16 vCPUs (Intel Xeon), summing to 24 s.", "Our DFT code, HSE06 single point with band energies (12 atoms, 32 k-points, bands at 2 k-points): 31 s on 16 vCPUs (Intel Xeon).", "Our DFT code, r²SCAN single point with band energies, 2 runs (12 atoms, 108 k-points): 9 s (bands at 4 k-points) and 11 s (bands at 14 k-points) on 4 vCPUs (Intel Xeon).", "Our DFT code, r²SCAN DFPT Γ-point phonons, permittivity and Born charges with their ground state (12 atoms, 75 k-points, 75-point k-mesh for the density and further k-points of its own for the field's response): 18 s on 16 vCPUs (AMD EPYC).", "pydefect, finite-size charge corrections, 33 runs: 2 to 3 s each on 4 vCPUs, summing to 72 s.", "Its runs, timed or not, include those on the perfect crystal, and any on an element, but not those behind its hull of competing phases."]}}